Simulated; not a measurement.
{"formula": "Li2CaTiO4", "space_group": "I-42m", "property": "effective masses", "method": {"name": "r²SCAN without spin–orbit coupling or phonons, as the bare bands' conductivity masses, averaged over each edge's carriers at 300 K", "program": "The DFT code and BoltzTraP2 26.3.1"}, "notes": ["A carrier's mass is the harmonic mean over directions.", "The distance to the next band is the least at one k-point, among the states within 0.1 eV of the edge.", "Coordinates of k are in the reciprocal axes of the conventional cell.", "The remaining notes are on the crystal's structure and ground state.", "In a wide-gap oxide of Ti, V, Nb, Ta, Mo or W, the gap in r²SCAN is typically 0 to 15% below the measured edge of absorption, by our tests."], "caution": "Some of these results are doubtful; see the notes after them.", "structure": {"cell": {"a": 5.171, "c": 6.644}, "sites": [["Li", "4d", 0, 0.5, 0.25], ["Ca", "2a", 0, 0, 0], ["Ti", "2b", 0, 0, 0.5], ["O", "8i", 0.2079, 0.2079, 0.3485]], "relaxed_in": "r²SCAN", "starting_structure": "a calculated one, made by putting other elements into a structure from the Materials Project or the Crystallography Open Database and relaxing it with the learned potential PET-OMat"}, "values": {"electron_mass_mₑ": 4.6, "electron_masses_by_direction_mₑ": {"in the ab plane": 5.8, "along c": 3.3}, "electron_density_of_states_mass_mₑ": 7.5, "effective_density_of_conduction_states_at_300_K_per_cm3": 5.1e+20, "conduction_bottom_at": "zone-boundary point k = (0, 0, 1)", "distance_to_the_next_conduction_band_eV": 0.34, "hole_mass_mₑ": 3.8, "hole_masses_by_direction_mₑ": {"in the ab plane": 5.3, "along c": 2.5}, "hole_density_of_states_mass_mₑ": 4.0, "effective_density_of_valence_states_at_300_K_per_cm3": 2e+20, "valence_top_at": "zone-boundary point k = (0, 0, 1)", "distance_to_the_next_valence_band_eV": 0.25}, "ground_state": {"method": "r²SCAN", "program": "dft", "energy_above_hull_meV_per_atom": 25, "magnetic_order": "none"}, "notes_on_the_results": {"on_the_method": {"known_error": "We have no test on bands as narrow as its electrons' and holes', whose masses depend strongly on the functional, and whose real carriers often hop as small polarons."}}, "run_times": {"this_property": ["r²SCAN single point with band energies, 6 runs (8 atoms, 5×5×5 k-mesh): from 7 s (bands at 19 k-points) to 25 s (bands at 320 k-points) on 4 vCPUs (Intel Xeon), summing to 84 s.", "BoltzTraP2, band interpolation and Boltzmann transport (8 atoms, 5 bands, 302 irreducible k-points): 14 s on 4 vCPUs (Intel Xeon).", "Together these used 6.5 vCPU-minutes."]}}